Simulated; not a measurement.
{"formula": "HfZrO4", "space_group": "P-1", "property": "point defect", "of": {"defect": "Al on Zr's site"}, "method": {"name": "HSE06 supercell at one k-point, with the atoms relaxed from where r²SCAN left them after a search in PBEsol, and corrected for its size, with r²SCAN's changes of energy in a larger supercell of 144 atoms", "program": "VASP 6.6.1, with our DFT code for the band gap and the permittivities, and pydefect 0.10.1 for the correction", "known_error": "Only two deep acceptors' levels were checked, which were 0.06 and 0.13 eV deeper than measured; it binds localised holes less deeply than our study in r²SCAN, by up to 2 eV in the widest gaps; those tests had no larger supercell and no relaxation in the hybrid."}, "notes": ["Charges from +1 to −1 were calculated, in a supercell of 72 atoms whose images lie 9.5 Å apart. There, at one mean-value k-point, away from Γ, VASP relaxed 27 defect structures with PBEsol, and then, with r²SCAN, the best at each charge that the defect held. A relaxation stops, often at its first step in the second functional, once it is predicted to gain under 4 meV more in the first or 8 meV in the second, and that gain is counted. One that runs out of steps may have up to 50 meV left. The size correction (after Kumagai and Oba) uses a static permittivity of 16 to 21 by axis.", "This Al has no valence electron left to give once the defect's charge is −1, so at +1 the further holes are on the host's atoms, some of which may have formed a new bond. Only the nearest neighbours are listed, so longer bonds may be left out.", "The remaining notes are on the crystal's structure and ground state.", "The gap in r²SCAN is typically 20 to 30% too narrow, by our tests."], "caution": "Some of these results are doubtful; see the notes after them.", "structure": {"cell": {"a": 5.134, "b": 5.204, "c": 5.313, "alpha": 89.89, "beta": 80.57, "gamma": 89.85}, "sites": [["Hf", "2i", 0.223, 0.4588, 0.2084], ["Zr", "2i", 0.2246, 0.0427, 0.7095], ["O", "2i", 0.0505, 0.7553, 0.9783], ["O", "2i", 0.052, 0.7404, 0.4781], ["O", "2i", 0.429, 0.1673, 0.3436], ["O", "2i", 0.4319, 0.3343, 0.8448]], "relaxed_in": "r²SCAN", "starting_structure": "an ordered model of a disordered alloy, made by putting other elements into a structure from the Materials Project or the Crystallography Open Database and relaxing it with the learned potential PET-OMat"}, "values": {"host_band_gap_eV": 5.43, "stable_charges": [1, -1], "transition_levels": [{"charges": "+1/-1", "above_valence_band_eV": 1.25, "below_conduction_band_eV": 4.18}]}, "ground_state": {"method": "r²SCAN", "program": "our DFT code", "energy_above_hull_meV_per_atom": 0, "magnetic_order": "none"}, "notes_on_the_results": {"notes": ["VASP then relaxed the perfect cell and four of the defect's structures in HSE06, on the same lattice. The perfect cell's atoms moved by up to 0.01 Å, which gained 0.03 eV, and the defect's structures were given the same moves beforehand. The valence-band top is the perfect cell's highest level, moved by r²SCAN's step from its k-point to the true top. The gap of 5.43 eV is HSE06's by our DFT code on r²SCAN's structure, plus the 0.05 eV by which relaxing widened it at the cell's k-point. These values leave out spin–orbit coupling, which hardly changes the ground state's gap.", "With r²SCAN, VASP also relaxed the states that are stable or nearly so in a larger supercell, of 144 atoms whose images lie 12.4 Å apart, and corrected them likewise. That changed their energies by +0.06 eV at +1, +0.01 eV at 0 and +0.03 eV at −1. HSE06 wasn't run in that cell, and its energies at those charges are given the same changes.", "As the Fermi level rises through the gap, the defect's charge goes from +1 to −1. (+1/−1) lies 1.25 eV above the valence-band top and 4.18 eV below the conduction-band bottom. It takes more than one electron at once (negative U), and there the charge 0 lies 0.32 eV higher.", "Counting from the valence-band top, the study from r²SCAN's energies, in HSE06's gap of 5.38 eV on r²SCAN's structure, has (+1/0) unsettled at 0.97 eV; (0/−1) at 1.20 eV. That study's energy at a charge of 0 isn't plain r²SCAN's, whose self-interaction tends to spread a carrier. The trapped hole's energy is taken from its orbital, as calculated in the same structure without that carrier.", "At a charge of −1, it has 6 O at 1.87 to 2.17 Å, where Zr had 7 O at 2.05 to 2.27 Å. At a charge of +1, it has 5 O at 1.82 to 2.00 Å, where Zr had 7 O at 2.05 to 2.27 Å, and lies 0.5 Å off the site, and one O atom has moved 1.1 Å off its site.", "The defect's own relaxation in HSE06 gained 0.03 eV at +1, 0.02 eV at 0 and 0.01 eV at −1. With self-interaction taken out, the study in r²SCAN traps a hole 1.20 eV from the valence-band top, at a charge of 0. Methods can differ by half an eV or more on such a carrier, even on one structure.", "The following capture's numbers are only for information, and aren't settled, since one of its two states isn't counted as stable. At a charge of 0 the defect can capture an electron from the conduction-band bottom, which frees 4.49 eV. The atoms then move, by 3.4 amu^½ Å in mass-weighted distance, and give 1.51 eV to phonons, so the emission peaks at 2.98 eV. Of that relaxation, 0.38 eV is the correction for the cell's size, mostly for the ions' polarisation beyond it. The motion and its forces are only those within the cell. By the forces that set off that motion, the phonons' mean energy is 50 meV, and so the Huang–Rhys factor is 30. That makes the band 0.65 eV wide at half its height in the cold, and 0.75 eV at 300 K. The two states' parabolas cross 1.5 eV up, which is the classical barrier to capture without light. Any error in HSE06's gap passes into these energies. This capture is at the level (0/−1), 0.93 eV above the valence-band top and 4.49 eV below the conduction-band bottom. That isn't among the levels above, since the state at a charge of 0 misses being stable by 0.32 eV where it comes nearest. In that state, with one unpaired electron and 79% of the atoms' spin on one O, it has 6 O at 1.86 to 2.11 Å, where Zr had 7 O at 2.05 to 2.27 Å, and lies 0.4 Å off the site.", "HSE06 often makes so wide a gap too narrow, by a few tenths of an eV or, in the widest, by over 2 eV, so levels may lie further from one edge or both than is given, and one just inside the true gap may be missed."]}, "run_times": {"this_property": ["Our DFT code, r²SCAN single point (12 atoms, 72 k-points): 6 s on 4 vCPUs (AMD EPYC).", "Our DFT code, HSE06 single point with band energies (12 atoms, 48 k-points, bands at 5 k-points): 41 s on 16 vCPUs (AMD EPYC).", "Our DFT code, r²SCAN single point with band energies (12 atoms, 160 k-points, bands at 4 k-points): 9 s on 4 vCPUs (AMD EPYC).", "Our DFT code, r²SCAN DFPT Γ-point phonons, permittivity and Born charges with their ground state (12 atoms, 72 k-points, further k-points of its own for the field's response): 25 s on 16 vCPUs (AMD EPYC).", "pydefect, finite-size charge corrections, 42 runs: 2 s each on 4 vCPUs, summing to 84 s.", "Its runs, timed or not, include those on the perfect crystal, and the semilocal search for the defect's structures."]}}